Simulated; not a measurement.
{"formula": "LaIr", "space_group": "P6_3/mmc", "property": "orbital make-up of the electronic states", "method": {"name": "r²SCAN, with Löwdin's projections of the states", "program": "our DFT code", "known_error": "In our tests on 61 crystals, our DFT code and VASP agreed within 0.05 eV on a centre and 1 point on a share nine times in ten, but another choice of orbitals often changes a share by 10 to 60% of itself, and typically moves a centre by 0.1 eV, or by 0.3 for an early metal's d and 0.7 for a metal's p."}, "notes": ["Our DFT code projects the states on free atoms' orbitals, made orthogonal by Löwdin's method, and our own script averages over energy, so counts and shares are approximate.", "A shell's centre is the mean energy of the middle 80% of its filled states, over all its element's atoms, and its marks are the means around their 10% and 90% points. Its count includes its share of the bonds, so a formally empty shell has one too.", "Energies are from the Fermi level, and states are counted down to −12 eV, or −17 for La 5d. A shell may have gaps between its marks, so its centre is a mean and needn't be a level. Weight in a distant band can pull a mark far out, and the centre too.", "Densities of states are of both spins, and are converged to about 5%, except beside narrow peaks and in dips. Those at the Fermi level are averaged over about 0.1 eV, so beside a steep edge they take in its tail.", "The rest of the states lies in shells that aren't named, such as most elements' outer s, or in no orbital, as between the atoms. Most metals' empty p shells aren't projected on, so their neighbours' counts and shares take in part of that weight.", "The d shell of La is wide enough to take in part of the neighbours' states, so its weight in the filled states and at the Fermi level can be too high.", "The f shell of La is empty in the free atom, so its count is mixed in from other states, and its weight in the filled states and at the Fermi level depends much on the projection.", "These states are calculated without spin–orbit coupling, which would split Ir 5d."], "values": {"filled_shells": {"La 5d": {"electrons_per_atom": 2.1, "centre_eV": -2.58, "lower_mark_eV": -4.0, "upper_mark_eV": -0.8}, "La 4f": {"electrons_per_atom": 0.2, "centre_eV": -1.96, "lower_mark_eV": -3.1, "upper_mark_eV": -0.7}, "Ir 5d": {"electrons_per_atom": 8.1, "centre_eV": -2.23, "lower_mark_eV": -3.3, "upper_mark_eV": -1.0}}, "states_at_the_fermi_level_per_eV_per_atom": 0.35, "mean_states_per_eV_per_atom_in_ranges_from_the_fermi_level": {"−1.5 to 0 eV": 0.75, "−0.3 to 0 eV": 0.28, "0 to 0.3 eV": 0.41, "0 to 1.5 eV": 0.6}, "shares_at_the_fermi_level_percent": {"La 5d": 56, "Ir 5d": 11, "La 4f": 4, "the rest": 29}, "states_at_the_fermi_level_per_eV_per_atom_of_its_element": {"La 5d": 0.4, "La 4f": 0.03, "Ir 5d": 0.078}}, "structure": {"cell": {"a": 4.475, "c": 5.786}, "sites": [["La", "2c", "1/3", "2/3", 0.25], ["Ir", "2a", 0, 0, 0]], "relaxed_in": "r²SCAN", "starting_structure": "a calculated one from the Alexandria database"}, "ground_state": {"method": "r²SCAN", "program": "our DFT code", "energy_above_hull_meV_per_atom": 0, "magnetic_order": "none"}, "notes_on_the_results": {"notes": ["Within 1.5 eV of the Fermi level the density of states, per eV and atom and averaged over about 0.1 eV, is highest (1.37) at the lower end of that range. Within 1.5 eV of the Fermi level it is lowest (0.25) at −0.25 eV."]}, "run_times": {"this_property": ["Our DFT code, r²SCAN single point with density of states (4 atoms, 486 k-points, 3,468-point k-mesh for the density of states): 23 s on 4 vCPUs (Intel Xeon)."]}}